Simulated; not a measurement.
{"material": "amorphous SiO₂/largely crystalline HfO₂ with an oxide layer of 75% Sr and 25% Pr", "family": "dipole layers between amorphous silica and largely crystalline hafnia", "design": {"dopant": "Sr", "codopant": "Pr", "share": 25}, "added_cations_1e14_per_cm2": {"Pr": 1.81, "Sr": 5.44}, "method": "Learned potentials made this structure. NEP89 quenched the two films, and PET-MAD relaxed them, and then, with every mass set to 25 u, melted the middle of the stack at 5000 K, held it at 3200 K for 4.5 ps, cooled it to 1400 K in 9 ps and then to 100 K, and relaxed it. r²SCAN in our DFT code at 500 eV (PAW, Γ point, dipole correction) then relaxed it for up to 12 steps, towards 0.12 eV/Å. Atoms tagged 0 stayed where the potentials put them, and those tagged 2 moved as one body. The undoped stacks' and crystalline oxides' values were calculated beforehand in our DFT code, with the same PAW files. A threshold shift is the vacuum step of a blank, which is the same stack with a layer of HfO₂, less this stack's. The learned potential is poor for open 4f shells, so it melted La in place of Pr, and only the DFT relaxation tells the two apart. There Pr is trivalent, with its 4f electrons held in the core, so their levels are left out of the gap.", "check_against_measurements": "This method missed its check: for six elements, differences between mean shifts were 0.32 V off, where 0.25 was allowed and predicting no change gives 0.44. That supports a large change's direction, and not its size. The other quantities are unchecked. No measured shift was compared for Pr. Measured with Sr alone, in other stacks: the most negative of five caps of unknown dose (Kirsch et al., Applied Physics Letters, 2008), whose shifts were 0.25 to 0.6 V in size (Sivasubramani et al., VLSI Symposium 2007).", "limits": "There is no silicon channel, gate metal or fixed charge, and the layer was put at the interface by hand. The potentials have no explicit long-range electrostatics. PET-MAD's energies favour large dipoles more than r²SCAN's do, so it probably exaggerates differences between layers. The slab's free faces can set its gap. The melt's height is fixed by an assumed volume for each oxide, which the added thickness mostly repeats.", "note": "This is one small glass. Its step scatters from glass to glass by 0.6 to 1.2 V, depending on the layer, so only the mean of many is a prediction. A state's shares are as our DFT code divides it among the atoms, and another division would give other shares.", "caution": "Some of these results are doubtful; see the notes after them.", "zero_of_the_shifts": "The blank only adds HfO₂ to HfO₂, which should shift nothing, yet its vacuum step lies 0.26 ± 0.05 V from that of the stack with no layer, for an unknown cause. So the zero of these shifts is unsure by about that much, and those from the blank were mostly more negative than the measured ones.", "threshold_shift_of_all_cells_V": {"mean": -0.888, "standard_error": 0.077, "cells": 127, "mean_from_the_stack_with_no_layer": -0.621}, "r2SCAN": {"vacuum_step_hafnia_less_silica_eV": -0.083, "slab_gap_eV": 4.026, "highest_filled_state_shares": {"O": 0.95, "Si": 0.0, "Hf": 0.03, "Sr": 0.01, "Pr": 0.01}, "lowest_empty_state_shares": {"O": 0.67, "Si": 0.18, "Hf": 0.08, "Sr": 0.05, "Pr": 0.02}, "threshold_shift_V": -0.886, "largest_force_left_eV_per_angstrom": 0.115, "dopants": {"Pr": {"effective_coordination_number": 4.9, "oxygen_bond_angstrom": 2.404, "share_of_its_oxygens_on_Si": 0.18, "share_of_its_oxygens_on_Hf": 0.82}, "Sr": {"effective_coordination_number": 5.49, "oxygen_bond_angstrom": 2.56, "share_of_its_oxygens_on_Si": 0.43, "share_of_its_oxygens_on_Hf": 0.6}}, "Si_O_Si_bridges": 43, "oxygens_on_one_Si": 10, "O_O_bonds": 0}, "structure_from_the_learned_potentials": {"cell_angstrom": [10.5, 10.5, 29.0], "elements": "O O O Si O O Si O O Si Si Si O O Si Si O Si O Si O Si Si Si O O Si O Si O O O Si Si O O Si O O Si O O Si O O O O O O O O O O Si O Si Si O O Si O O O O O O O O Si O O O O Hf Hf O O O O O O O O Hf Hf O O Hf O O O Hf O O O O Hf Hf O O O O Hf O Hf O O O Hf O Hf Hf O O O O O Hf Hf Hf O O O Hf Hf O O Hf O Hf O O O Hf O Hf O O O O Hf O Hf O Sr Pr Sr Sr O O O O O O Pr Sr Sr O O O Sr", "tags": "01101111001111000100001000001101110101111011110100001100111001111000101021211221222121121211111111222211122221221211122112212211122222112112221111111111111111111", "positions_angstrom": [[9.99, 1.163, 5.24], [6.724, 0.993, 10.9], [9.09, 6.381, 14.72], [6.334, 0.602, 7.03], [10.452, 8.404, 9.184], [8.102, 5.146, 12.672], [6.57, 5.706, 13.047], [0.938, 9.303, 11.42], [8.33, 4.993, 7.733], [7.31, 4.896, 8.997], [10.472, 1.529, 9.124], [4.289, 8.965, 9.578], [0.248, 2.037, 13.465], [0.369, 2.455, 10.357], [10.016, 8.405, 7.621], [2.273, 7.023, 6.85], [2.165, 5.665, 5.952], [9.406, 6.004, 13.226], [5.89, 4.426, 8.316], [10.462, 2.546, 6.029], [2.137, 4.033, 8.021], [7.879, 7.685, 5.807], [4.194, 4.126, 11.433], [8.198, 4.75, 6.116], [9.816, 9.944, 7.12], [5.176, 10.099, 6.478], [4.969, 8.501, 6.7], [7.59, 0.715, 6.011], [5.076, 0.992, 11.11], [7.024, 6.42, 9.723], [8.616, 7.689, 7.244], [4.413, 2.527, 11.124], [1.516, 5.375, 11.905], [0.778, 8.112, 12.587], [2.608, 6.528, 8.375], [7.806, 3.871, 10.064], [9.007, 10.452, 5.795], [5.434, 4.799, 12.223], [3.805, 4.861, 10.048], [7.617, 0.045, 9.861], [8.917, 1.343, 17.051], [3.49, 7.952, 6.255], [6.634, 7.629, 10.711], [9.83, 7.35, 12.384], [9.066, 0.759, 9.7], [4.629, 0.349, 12.491], [8.546, 9.016, 5.043], [0.202, 4.967, 12.825], [6.987, 0.029, 8.395], [0.841, 7.789, 6.899], [8.214, 6.169, 5.273], [1.482, 3.083, 5.668], [5.068, 8.15, 10.735], [8.18, 2.786, 16.797], [6.249, 7.796, 5.962], [5.566, 3.624, 6.917], [2.451, 5.135, 9.173], [7.536, 9.016, 10.48], [1.102, 0.302, 9.237], [2.477, 4.132, 6.436], [10.492, 2.224, 7.612], [6.284, 5.777, 14.604], [4.5, 0.088, 9.844], [2.68, 8.794, 9.566], [6.695, 7.218, 12.321], [5.664, 2.043, 7.23], [4.088, 3.887, 6.289], [4.992, 8.235, 8.289], [1.162, 9.286, 9.8], [6.736, 4.058, 5.869], [1.282, 5.228, 10.31], [9.41, 3.754, 5.686], [3.642, 0.401, 21.943], [0.611, 1.208, 17.79], [2.23, 5.658, 22.428], [0.034, 9.925, 18.393], [6.684, 8.298, 15.558], [8.85, 2.159, 23.908], [8.852, 9.155, 23.909], [5.139, 0.074, 18.559], [1.114, 0.408, 22.143], [6.366, 3.909, 22.143], [0.792, 9.159, 23.955], [7.803, 6.714, 16.331], [10.146, 0.407, 23.535], [5.367, 0.218, 15.877], [5.08, 5.277, 19.77], [2.23, 9.158, 22.428], [1.686, 5.949, 15.821], [8.851, 5.659, 23.91], [3.798, 8.246, 16.366], [9.396, 3.714, 19.91], [7.658, 5.53, 20.169], [7.448, 8.791, 20.348], [2.408, 5.681, 20.442], [8.505, 3.864, 17.998], [6.559, 7.169, 19.531], [6.494, 4.012, 18.932], [8.894, 7.402, 21.951], [3.6, 9.155, 23.901], [8.894, 0.403, 21.952], [0.792, 2.159, 23.956], [9.61, 1.259, 14.873], [10.27, 2.051, 19.478], [0.816, 5.265, 17.524], [6.366, 0.41, 22.143], [3.641, 3.905, 21.945], [1.113, 3.908, 22.14], [4.894, 7.408, 23.53], [7.5, 2.623, 20.145], [7.482, 9.159, 22.436], [2.228, 2.159, 22.428], [2.572, 9.279, 20.233], [6.04, 2.158, 23.956], [1.637, 7.306, 18.367], [4.795, 2.778, 18.871], [0.04, 5.2, 19.444], [4.893, 0.407, 23.528], [10.146, 3.907, 23.534], [3.534, 0.501, 19.705], [0.655, 0.462, 15.865], [1.115, 7.407, 22.142], [6.367, 7.409, 22.145], [4.655, 1.79, 16.959], [4.894, 3.907, 23.529], [6.04, 5.657, 23.957], [9.604, 6.658, 17.255], [3.06, 7.387, 19.684], [8.265, 0.291, 13.844], [7.48, 2.159, 22.435], [3.599, 2.156, 23.898], [3.601, 5.659, 23.9], [0.794, 5.657, 23.954], [10.146, 7.407, 23.534], [2.721, 0.991, 17.901], [3.424, 4.034, 19.764], [3.643, 7.403, 21.943], [4.788, 7.858, 18.856], [7.269, 8.111, 17.913], [8.891, 3.906, 21.952], [7.481, 5.658, 22.437], [6.04, 9.16, 23.956], [5.424, 9.036, 17.085], [6.527, 5.652, 17.56], [4.233, 5.611, 16.217], [1.399, 8.442, 16.246], [8.258, 0.346, 19.322], [8.878, 2.85, 11.77], [0.579, 3.322, 16.966], [6.559, 2.697, 17.099], [3.877, 3.063, 15.766], [8.588, 3.042, 15.256], [2.587, 2.19, 20.324], [2.759, 4.313, 12.333], [6.351, 9.726, 13.817], [9.929, 7.672, 19.537], [1.688, 3.586, 14.857], [1.881, 6.914, 12.242], [2.747, 4.726, 18.061], [1.021, 8.803, 13.97], [1.814, 1.205, 11.914]]}, "structure_after_r2SCAN": {"cell_angstrom": [10.5, 10.5, 29.0], "elements": "O O O Si O O Si O O Si Si Si O O Si Si O Si O Si O Si Si Si O O Si O Si O O O Si Si O O Si O O Si O O Si O O O O O O O O O O Si O Si Si O O Si O O O O O O O O Si O O O O Hf Hf O O O O O O O O Hf Hf O O Hf O O O Hf O O O O Hf Hf O O O O Hf O Hf O O O Hf O Hf Hf O O O O O Hf Hf Hf O O O Hf Hf O O Hf O Hf O O O Hf O Hf O O O O Hf O Hf O Sr Pr Sr Sr O O O O O O Pr Sr Sr O O O Sr", "tags": "01101111001111000100001000001101110101111011110100001100111001111000101021211221222121121211111111222211122221221211122112212211122222112112221111111111111111111", "positions_angstrom": [[9.99, 1.163, 5.24], [6.784, 0.979, 10.88], [9.26, 6.357, 14.582], [6.334, 0.602, 7.03], [10.465, 8.405, 9.177], [8.233, 5.15, 12.531], [6.71, 5.691, 12.937], [1.005, 9.316, 11.387], [8.33, 4.993, 7.733], [7.31, 4.896, 8.997], [10.516, 1.519, 9.107], [4.316, 8.976, 9.58], [0.458, 2.022, 13.3], [0.442, 2.444, 10.318], [10.016, 8.405, 7.621], [2.273, 7.023, 6.85], [2.165, 5.665, 5.952], [9.542, 5.979, 13.093], [5.89, 4.426, 8.316], [10.462, 2.546, 6.029], [2.137, 4.033, 8.021], [7.879, 7.685, 5.807], [4.303, 4.142, 11.361], [8.198, 4.75, 6.116], [9.816, 9.944, 7.12], [5.176, 10.099, 6.478], [4.969, 8.501, 6.7], [7.59, 0.715, 6.011], [5.144, 0.998, 11.078], [7.038, 6.433, 9.665], [8.616, 7.689, 7.244], [4.491, 2.531, 11.073], [1.642, 5.398, 11.879], [0.851, 8.107, 12.531], [2.608, 6.528, 8.375], [7.806, 3.859, 10.053], [9.007, 10.452, 5.795], [5.567, 4.816, 12.092], [3.867, 4.849, 9.976], [7.67, 0.044, 9.837], [9.178, 1.31, 16.813], [3.49, 7.952, 6.255], [6.685, 7.639, 10.664], [9.939, 7.316, 12.23], [9.111, 0.754, 9.667], [4.7, 0.339, 12.447], [8.546, 9.016, 5.043], [0.336, 4.951, 12.763], [6.987, 0.029, 8.395], [0.841, 7.789, 6.899], [8.214, 6.169, 5.273], [1.482, 3.083, 5.668], [5.124, 8.172, 10.726], [8.444, 2.762, 16.556], [6.249, 7.796, 5.962], [5.566, 3.624, 6.917], [2.488, 5.13, 9.16], [7.598, 9.012, 10.43], [1.132, 0.283, 9.171], [2.477, 4.132, 6.436], [10.492, 2.224, 7.612], [6.442, 5.706, 14.486], [4.524, 0.101, 9.822], [2.712, 8.798, 9.536], [6.798, 7.224, 12.257], [5.664, 2.043, 7.23], [4.088, 3.887, 6.289], [4.992, 8.235, 8.289], [1.191, 9.284, 9.77], [6.736, 4.058, 5.869], [1.343, 5.224, 10.301], [9.41, 3.754, 5.686], [3.972, 0.34, 21.707], [0.947, 1.218, 17.581], [2.56, 5.596, 22.192], [0.413, 9.857, 18.078], [6.88, 8.262, 15.344], [9.181, 2.098, 23.672], [9.183, 9.094, 23.673], [5.454, 0.043, 18.338], [1.445, 0.347, 21.907], [6.696, 3.848, 21.907], [1.123, 9.098, 23.719], [8.068, 6.74, 16.199], [10.476, 0.346, 23.299], [5.61, 0.19, 15.652], [5.37, 5.234, 19.552], [2.561, 9.096, 22.193], [1.919, 5.887, 15.609], [9.182, 5.598, 23.674], [3.99, 8.28, 16.224], [9.68, 3.661, 19.675], [7.961, 5.472, 19.942], [7.792, 8.738, 20.121], [2.708, 5.623, 20.213], [8.784, 3.837, 17.752], [6.882, 7.126, 19.314], [6.778, 3.969, 18.711], [9.224, 7.341, 21.715], [3.931, 9.094, 23.665], [9.224, 0.342, 21.716], [1.122, 2.097, 23.72], [9.86, 1.179, 14.684], [10.535, 1.978, 19.261], [1.106, 5.256, 17.332], [6.697, 0.349, 21.907], [3.971, 3.844, 21.709], [1.443, 3.846, 21.904], [5.224, 7.346, 23.294], [7.792, 2.572, 19.9], [7.812, 9.098, 22.2], [2.559, 2.098, 22.192], [2.903, 9.222, 19.992], [6.37, 2.097, 23.72], [1.951, 7.222, 18.178], [5.09, 2.732, 18.649], [0.309, 5.161, 19.24], [5.224, 0.346, 23.293], [10.476, 3.846, 23.298], [3.857, 0.453, 19.497], [0.982, 0.497, 15.657], [1.446, 7.346, 21.906], [6.697, 7.348, 21.909], [4.918, 1.772, 16.739], [5.224, 3.846, 23.293], [6.371, 5.596, 23.721], [9.914, 6.724, 17.074], [3.391, 7.323, 19.476], [8.493, 0.292, 13.602], [7.811, 2.098, 22.199], [3.929, 2.095, 23.663], [3.931, 5.598, 23.664], [1.124, 5.595, 23.719], [10.476, 7.346, 23.298], [3.04, 0.965, 17.678], [3.72, 3.981, 19.545], [3.973, 7.342, 21.708], [5.109, 7.809, 18.642], [7.557, 8.142, 17.699], [9.221, 3.845, 21.716], [7.812, 5.597, 22.201], [6.371, 9.099, 23.72], [5.667, 9.01, 16.882], [6.828, 5.657, 17.392], [4.439, 5.64, 16.027], [1.578, 8.51, 16.191], [8.555, 0.289, 19.076], [8.976, 2.826, 11.765], [0.873, 3.282, 16.824], [6.828, 2.685, 16.847], [4.133, 3.024, 15.547], [8.868, 2.995, 15.011], [2.881, 2.129, 20.084], [2.899, 4.356, 12.28], [6.529, 9.748, 13.661], [10.278, 7.628, 19.396], [1.92, 3.526, 14.706], [1.999, 6.945, 12.192], [3.035, 4.682, 17.847], [1.016, 8.775, 13.93], [1.99, 1.193, 11.801]]}, "notes_on_the_results": {"known_limit": "Where our DFT code holds a lanthanide's 4f shell in the core, it uses pslibrary's PAW files with an added f projector. That projector was set by agreement with VASP, so a repeat in VASP isn't wholly independent. "}, "run_times": ["melt and quench of 2 cells with the learned potential PET-MAD, 64 runs (161 atoms): 2,069 to 5,123 s each on 4 vCPUs (AMD EPYC, Intel Xeon).", "r²SCAN relaxation in our DFT code, 127 runs (161 atoms): 134 to 1,292 s each on 16 vCPUs (AMD EPYC, Intel Xeon).", "HSE06 single point in our DFT code, 4 runs (161 atoms): 418 to 782 s each on 16 vCPUs (AMD EPYC, Intel Xeon)."]}